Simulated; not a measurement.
{"formula": "CuScS2", "space_group": "Pnma", "property": "refractive index and optical absorption", "method": {"name": "r²SCAN by independent particles, moved to HSE06's gap, without excitons, local fields, phonons or spin–orbit coupling", "program": "dft", "known_error": "In our tests on 54 crystals with direct gaps over 1.2 eV, it missed the refractive index measured below the gap by 3% on average, while Abbe numbers were about a quarter too high, and absorption near the edge was often only half the measured."}, "notes": ["The onsets share the error of HSE06's gap. In our tests on 80 compounds of Cu or Ag, HSE06 missed the measured gap by 0.35 eV on average, and was usually too narrow.", "The remaining notes are on the crystal's structure and ground state.", "r²SCAN puts Cu's and Ag's filled d levels too high, so such a compound's gap is typically 0.6 to 1.1 eV too narrow, and can close."], "caution": "The crystal's structure or ground state is in some doubt; see the notes after the results.", "structure": {"cell": {"a": 12.73, "b": 3.758, "c": 6.075}, "sites": [["Cu", "4c", 0.0506, 0.25, 0.1165], ["Sc", "4c", 0.3668, 0.25, -0.0073], ["S", "4c", 0.0413, 0.25, 0.7354], ["S", "4c", 0.212, 0.25, 0.271]], "relaxed_in": "r²SCAN", "starting_structure": "a guess, made by putting other elements into another crystal's structure, and relaxing or resizing it with learned potentials"}, "values": {"refractive_index_at_long_wavelengths": 2.83, "electronic_permittivity": 7.99, "refractive_index_at_589_nm": 3.21, "refractive_index_at_589_nm_by_polarisation": {"along a": 3.05, "along b": 3.24, "along c": 3.32}, "birefringence_at_long_wavelengths": 0.162, "birefringence_at_589_nm": 0.269, "abbe_number": null, "onset_of_direct_absorption_at_1_per_μm_eV": 2.55, "onset_above_band_gap_eV": 0.36, "onset_of_direct_absorption_at_10_per_μm_eV": 2.75, "direct_absorption_at_589_nm_per_μm": 0, "efficiency_of_an_ideal_solar_cell_0.5_μm_thick_by_direct_absorption_percent": 9.9}, "ground_state": {"method": "r²SCAN", "program": "dft", "energy_above_hull_meV_per_atom": 12, "magnetic_order": "none"}, "notes_on_the_results": {"notes": ["Every transition is moved up by 0.77 eV, which makes the least direct gap 2.38 eV, as in HSE06. The band gap in HSE06 is 2.19 eV, and without phonons nothing is absorbed between the two.", "The transition across r²SCAN's least direct gap, at Γ, is forbidden or nearly so: its Kane energy 2|p|²/m is under 0.01 eV. The first transition at that point whose mean Kane energy is 1 eV or more lies 0.18 eV higher.", "The polarisations' onsets lie close together: their spread, from where one reaches 1 per μm to where all do, is 0.03 eV.", "Up to 9 eV, the mean ε₂, smoothed by 0.1 eV, has peaks of 12 at 3.2 eV, 8.5 at 4.8 eV and 6.2 at 8.0 eV.", "The mean index rises by 0.6135 from 656 to 486 nm, for an Abbe number of 3.6, which doesn't count, since the crystal absorbs at or near those wavelengths.", "Sunlight (AM1.5G) offers 10.8 mA/cm² above the band gap of 2.19 eV, of which a film 500 nm thick on a mirror, with no reflection at its front, absorbs 5.8 by direct transitions. With only the radiative loss of a perfect absorber with that gap, a film's efficiency would be 9.9%.", "The remaining notes are on the crystal's structure and ground state.", "The crystal lies 12 meV per atom above another structure of this formula, a measured one (COD 1527295) in space group P3m1."]}, "run_times": {"this_property": ["HSE06 single point with band energies (16 atoms, 64 k-points, bands at 2 k-points): 39 s on 16 vCPUs (AMD EPYC).", "r²SCAN single point with independent-particle optics (16 atoms, 64 k-points, 162 bands, k·p interpolation between the k-points): 91 s on 4 vCPUs (AMD EPYC).", "r²SCAN single point with independent-particle optics (16 atoms, 64 k-points, 1 k-point for the optics, 46 empty bands): 28 s on 4 vCPUs (AMD EPYC).", "Together these used 18 vCPU-minutes."]}}